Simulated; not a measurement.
{"formula": "P4ON6", "space_group": "Pnnm", "property": "Seebeck coefficient against doping and temperature", "of": {"carriers": "electrons"}, "method": {"name": "Boltzmann equation at a constant relaxation time, on r²SCAN's bands with spin–orbit coupling", "program": "The DFT code and BoltzTraP2 26.3.1"}, "notes": ["BoltzTraP2 interpolated the bands from 319 k-points that symmetry leaves distinct, and misses further points near the edges by about 2 meV.", "Each mass is that of one parabolic band with as many electrons and the same conductivity or Seebeck coefficient.", "The values without an axis are for grains of all orientations side by side.", "While one sign of carrier conducts, the coefficient depends on how the relaxation time changes with energy, and not on its length. The second set of values has scattering in proportion to the density of states, which in doped crystals missed measurements by more, nearly always falling short, and sometimes had the wrong sign.", "The highest power factor is sought among the dopings of 10¹⁷ to 10²¹ per cm³ that give the coefficient the carriers' own sign, and leave the Fermi level within 0.5 eV of the gap.", "Doping only moves the Fermi level in the static crystal's bands, which is crude at 10²¹ per cm³. Phonon drag and polarons are left out, and whether the crystal can be so doped or so heated isn't calculated.", "The remaining notes are on the crystal's structure and ground state.", "The gap in r²SCAN is typically 20 to 30% too narrow, by our tests."], "caution": "Some of these results are doubtful; see the notes after them.", "structure": {"cell": {"a": 6.115, "b": 6.859, "c": 6.839}, "sites": [["P", "4e", 0, 0, 0.1859], ["P", "4g", 0.2057, 0.36, 0], ["O", "2c", 0, 0.5, 0], ["N", "4g", 0.1021, 0.137, 0], ["N", "8h", 0.1754, 0.8795, 0.2986]], "relaxed_in": "r²SCAN", "starting_structure": "a calculated one from the Materials Project"}, "values": {"net_doping_per_cm3": [1e+18, 1e+19, 1e+20, 1e+21], "seebeck_coefficient_microvolt_per_K": {"300 K": [-565, -367, -175, -45], "600 K": [-643, -445, -250, -86], "900 K": [-692, -494, -297, -120]}, "seebeck_coefficient_with_scattering_by_density_of_states_microvolt_per_K": {"300 K": [-532, -336, -149, -27], "600 K": [-607, -409, -214, -50], "900 K": [-649, -451, -254, -73]}, "seebeck_coefficient_by_axis_microvolt_per_K": {"a": {"300 K": [-564, -366, -175, -44], "600 K": [-642, -444, -249, -82], "900 K": [-688, -489, -293, -112]}, "b": {"300 K": [-561, -363, -171, -30], "600 K": [-633, -435, -239, -76], "900 K": [-682, -484, -288, -121]}, "c": {"300 K": [-566, -368, -177, -49], "600 K": [-647, -449, -254, -91], "900 K": [-697, -499, -302, -124]}}, "conductivity_over_relaxation_time_1e18_per_ohm_m_s": {"300 K": [0.043, 0.43, 4.2, 37], "600 K": [0.041, 0.41, 4.0, 36], "900 K": [0.038, 0.38, 3.8, 34]}, "conductivity_over_relaxation_time_by_axis_1e18_per_ohm_m_s": {"a": {"300 K": [0.037, 0.36, 3.6, 31], "600 K": [0.034, 0.34, 3.4, 30], "900 K": [0.032, 0.32, 3.2, 28]}, "b": {"300 K": [0.023, 0.23, 2.3, 17], "600 K": [0.021, 0.21, 2.1, 16], "900 K": [0.019, 0.19, 1.8, 15]}, "c": {"300 K": [0.068, 0.68, 6.8, 64], "600 K": [0.066, 0.66, 6.6, 62], "900 K": [0.064, 0.64, 6.3, 59]}}, "fermi_level_above_the_conduction_band_bottom_eV": {"300 K": [-0.11, -0.05, 0.02, 0.21], "600 K": [-0.27, -0.15, -0.02, 0.19], "900 K": [-0.45, -0.27, -0.08, 0.17]}, "conductivity_mass_in_electron_masses": {"300 K": [0.66, 0.66, 0.67, 0.76], "600 K": [0.69, 0.69, 0.7, 0.78], "900 K": [0.74, 0.74, 0.75, 0.83]}, "seebeck_mass_in_electron_masses": {"300 K": [1.7, 1.7, 1.7, 1.5], "600 K": [1.6, 1.6, 1.6, 1.5], "900 K": [1.6, 1.6, 1.5, 1.5]}, "highest_power_factor_over_relaxation_time_1e10_W_per_m_K2_s": {"300 K": 13, "600 K": 31, "900 K": 51}, "doping_at_that_power_factor_per_cm3": {"300 K": 1e+20, "600 K": 4e+20, "900 K": 6e+20}, "seebeck_coefficient_at_that_power_factor_microvolt_per_K": {"300 K": -155, "600 K": -151, "900 K": -154}, "gap_of_these_bands_eV": 5.11}, "ground_state": {"method": "r²SCAN", "program": "dft", "energy_above_hull_meV_per_atom": 0, "magnetic_order": "none"}, "notes_on_the_results": {"notes": ["The bands have a gap of 5.11 eV, against a gap of 5.12 eV without spin–orbit coupling.", "Within 0.3 eV of their bottom, the conduction bands have minima at the zone-boundary point k = (0.5, 0.5, 0) (one valley, shared by 2 bands). Here k is in the reciprocal axes of the conventional cell. Valleys with a barrier of under 15 meV between them count as one."], "on_the_method": {"known_error": "In our only tests with gaps over 1 eV in r²SCAN, on three oxides and TiCoSb, whose gaps reach 2.2 eV, it fell short of all 14 measured coefficients, typically by a third."}}, "run_times": {"this_property": ["r²SCAN+SOC single point with band energies, 3 runs (22 atoms, 36 k-points): from 24 s (bands at 35 k-points) to 60 s (bands at 163 k-points) on 16 vCPUs (AMD EPYC), summing to 2.4 min.", "BoltzTraP2, band interpolation and Boltzmann transport (22 atoms, 13 bands, 319 irreducible k-points): 4 s on 4 vCPUs (Intel Xeon).", "BoltzTraP2, band interpolation and search for valleys (22 atoms, 13 bands, 319 irreducible k-points): 2 s on 4 vCPUs (Intel Xeon).", "Together these used 38 vCPU-minutes."]}}